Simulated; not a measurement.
{"formula": "MnNb2S6", "space_group": "C2/m", "property": "lattice thermal conductivity", "of": {"temperature_K": 300}, "method": {"name": "the phonons' Boltzmann equation with three-phonon, four-phonon and isotope scattering but none by spins, and wave-like tunnelling between branches, on forces from r²SCAN+rVV10", "program": "The DFT code, phono3py 4.13 and FourPhonon 1.3, with our own scripts for the force constants", "known_error": "In our test of r²SCAN+rVV10 near 300 K on 14 crystals of layers or chains, and none of molecules, it was typically a factor of 1.4 from the measured value, and mostly too high. None of those was a metal or a magnet, or held hydrogen."}, "notes": ["The conductivity is a mean over directions, for the perfect lattice as it is at 0 K, whether or not that survives to this temperature.", "The force constants were fitted to the forces in 78 randomly displaced supercells, without the long-range forces of Born charges, for which the crystal's gap in r²SCAN+rVV10 is too narrow.", "Across weak bonds the value is the least sure: in three layered crystals, other random supercells moved it by 11 to 24%, and the ratio of the best direction to the worst by up to 37%.", "The strongest bonds set the cubic forces' share, which says little of a loosely held atom.", "The carriers' medians are weighted by the heat that each mode carries, and that of the free path needn't be the product of the other two. These medians follow whichever modes still carry the heat, so more scattering can raise them.", "The carriers' speed along a direction is only its part that way, and the figures that name no direction are of the mean.", "Branches are counted from the lowest at each wavevector.", "The phonons' mesh has 1,330 wavevectors, and a listed mode's share of the heat is that of all its equivalent wavevectors together. The modes nearest Γ also stand for the longer waves that the mesh misses, so their shares, and those of the lowest frequencies, depend on the mesh.", "Tunnelling between branches is in the conductivity, and is left out of the shares of the heat and of the medians.", "The grains' walls are taken to scatter every phonon. The values by axis within one grain include tunnelling.", "The crystal is taken as perfectly ordered, and any mixing of its elements on one kind of site, as in a solid solution, would usually lower the conductivity, and greatly if their masses differ widely.", "An element's sites are numbered in the order in which the structure lists them.", "The heat capacity and the diffusivity too are the vibrations' alone.", "Wavevectors q are in the reciprocal axes of the conventional cell.", "The remaining notes are on the crystal's structure and ground state.", "r²SCAN+rVV10 can choose the wrong magnetic order, or give one to a crystal that really has none."], "caution": "The crystal's structure or ground state is in some doubt; see the notes after the results.", "structure": {"cell": {"a": 12.068, "b": 3.291, "c": 9.931, "beta": 117.37}, "sites": [["Mn", "2a", 0, 0, 0], ["Nb", "4i", 0.3208, 0, 0.7106], ["S", "4i", 0.0063, 0, 0.2331], ["S", "4i", 0.2121, 0, 0.1227], ["S", "4i", 0.3367, 0, 0.458]], "relaxed_in": "r²SCAN+rVV10", "starting_structure": "a calculated one from the Alexandria database"}, "values": {"conductivity_W_per_m_K": 17, "conductivity_by_axis_W_per_m_K": {"a": 3.0, "b": 29, "c": 13}, "principal_conductivities_W_per_m_K": [2.6, 19, 29], "isotopically_pure_conductivity_W_per_m_K": 17, "conductivity_in_100_nm_grains_W_per_m_K": 9.0, "conductivity_by_axis_within_one_100_nm_grain_W_per_m_K": {"a": 1.2, "b": 17, "c": 5.9}, "frequency_below_which_heat_is_carried_in_100_nm_grains_cm-1": {"50%": 84, "90%": 202}, "percent_of_heat_by_the_lowest_three_branches_in_100_nm_grains": 60, "lattice_thermal_diffusivity_mm2_per_s": 9.1, "isochoric_heat_capacity_MJ_per_m3_K": 1.86, "heat_carriers": {"median_free_path_nm": 86, "median_speed_km_per_s": 3.1, "median_lifetime_ps": 23, "percent_of_heat_capacity_that_carries_half_the_heat": 1.7}, "heat_carriers_along_the_best_direction": {"median_speed_km_per_s": 2.8, "median_lifetime_ps": 16, "percent_of_heat_capacity_that_carries_half_the_heat": 1.8}, "heat_carriers_along_the_worst_direction": {"median_speed_km_per_s": 1.6, "median_lifetime_ps": 68, "percent_of_heat_capacity_that_carries_half_the_heat": 0.16}, "frequency_below_which_heat_is_carried_cm-1": {"50%": 60, "90%": 156}, "percent_of_heat_by_frequency_cm-1": {"0 to 25": 9, "25 to 50": 31, "50 to 75": 22, "75 to 100": 14, "100 to 125": 9, "125 to 150": 4, "150 to 175": 3, "175 to 200": 2, "200 to 225": 1, "over 225": 4}, "percent_of_heat_by_branch": {"1": 18, "2": 25, "3": 31, "4": 6, "5": 6, "6": 3, "7 to 27": 10}, "modes_that_carry_the_most_heat": [{"branch": 3, "at": "q = (1/5, 0, 0)", "equivalent_wavevectors": 2, "frequency_cm-1": 25, "speed_km_per_s": 5.5, "lifetime_ps": 190, "percent_of_heat": 2.4}, {"branch": 3, "at": "q = (1/5, 1/19, −1/7)", "equivalent_wavevectors": 4, "frequency_cm-1": 39, "speed_km_per_s": 6.2, "lifetime_ps": 72, "percent_of_heat": 1.9}, {"branch": 3, "at": "q = (0, 0, 1/7)", "equivalent_wavevectors": 2, "frequency_cm-1": 35, "speed_km_per_s": 6.3, "lifetime_ps": 110, "percent_of_heat": 1.7}, {"branch": 3, "at": "q = (1/5, 1/19, 0)", "equivalent_wavevectors": 4, "frequency_cm-1": 40, "speed_km_per_s": 6.0, "lifetime_ps": 62, "percent_of_heat": 1.5}, {"branch": 2, "at": "q = (1/5, 1/19, 0)", "equivalent_wavevectors": 4, "frequency_cm-1": 28, "speed_km_per_s": 4.2, "lifetime_ps": 120, "percent_of_heat": 1.4}, {"branch": 3, "at": "q = (0, 1/19, 0)", "equivalent_wavevectors": 2, "frequency_cm-1": 36, "speed_km_per_s": 6.6, "lifetime_ps": 80, "percent_of_heat": 1.4}, {"branch": 3, "at": "q = (0, 1/19, 1/7)", "equivalent_wavevectors": 4, "frequency_cm-1": 44, "speed_km_per_s": 5.7, "lifetime_ps": 54, "percent_of_heat": 1.2}, {"branch": 2, "at": "q = (1/5, 1/19, −1/7)", "equivalent_wavevectors": 4, "frequency_cm-1": 23, "speed_km_per_s": 3.6, "lifetime_ps": 130, "percent_of_heat": 1.1}], "heat_capacity_weighted_anharmonic_linewidth_percent_of_frequency": 0.86, "cubic_forces_at_classical_thermal_displacements_percent_of_harmonic": 15, "four_phonon_percent_of_heat_carrying_phonons_scattering": 4, "tunnelling_percent_of_conductivity": 1}, "ground_state": {"method": "r²SCAN+rVV10", "program": "dft", "energy_above_hull_meV_per_atom": 77, "magnetic_order": "antiferromagnetic"}, "notes_on_the_results": {"notes": ["The direction of the lowest principal value lies 9° from a.", "The forces are those of the antiferromagnetic state that was calculated, at 0 K. Its spins then have less symmetry than the crystal, so the fit averages the force constants over their domains, and misses the harmonic forces by 1.4%. Heat that the spins carry is left out, and so is their scattering of phonons. That scattering would lower the lattice's part, above all where the spins are disordered. In our test at 300 K, MnF₂, MnO and MnTe, and NiO and Fe₂O₃ with a U, came out at 0.7 to 1.4 times their measured conductivities, but Cr₂O₃ at 3.4 times.", "The conductivity would be 5% higher without four-phonon scattering, and 5% lower in the relaxation-time approximation.", "Our own correction for the longest sound waves, which phono3py's mesh samples poorly, gives 9% of the conductivity.", "By the fitted force constants, the lowest optical mode at Γ is 91 cm⁻¹, moving the atoms mostly along b, with 61% of its kinetic energy on Nb and 39% on S (26% on S2); and the lowest mode of the waves that double the cell, at q = (1, 0, 1/2), is 31 cm⁻¹, moving the atoms mostly along b, with 44% of its kinetic energy on Nb, 44% on S (16% on S3 and 15% on S1) and 13% on Mn. Under 40 cm⁻¹ the fit can be off by tens of cm⁻¹, and can hide a weak instability. A mode can be low because its atoms are heavy, so these shares needn't show which atom is held most loosely.", "A separate calculation of its harmonic spectrum, by frozen waves, found no imaginary mode at its own wavevectors.", "The remaining notes are on the crystal's structure and ground state.", "Calculated moments can open a gap as narrow as this crystal's in one that is really a metal, as r²SCAN's do in TaSe₂, though a real gap may also be wider."]}, "run_times": {"this_property": ["Drawing of randomly displaced supercells: 2 s on 4 vCPUs (AMD EPYC).", "r²SCAN+rVV10 single point, 82 runs (spin-polarised): from 34 s (54 atoms, 18 k-points) to 6.0 min (90 atoms, 48 k-points) on 16 vCPUs (AMD EPYC), summing to 2.1 h.", "phono3py and FourPhonon, phonon Boltzmann transport with three-phonon scattering and randomly sampled four-phonon processes, after a fit of force constants to given forces (9 atoms, 1,330 three-phonon q-points): 7.4 min on 16 vCPUs (AMD EPYC).", "Together these used 35 vCPU-hours."]}}